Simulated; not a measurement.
{"subject": "Diffusion of one C adatom on Re(0001)", "series": ["Adatoms on Re(0001), in which the adatom changes", "C adatoms on metals' close-packed faces, in which the substrate's metal changes"], "substrate": "The cell has Re₆₄ and one adatom, in 11.01 × 11.01 Å at 60°, and is 22.2 Å high. It was cut from the hcp crystal (a = 2.752 Å in r²SCAN+rVV10, and r²SCAN+rVV10's c/a of 1.618), with close-packed rows along x, and its lowest 32 atoms are held. The clean slab was relaxed in each semilocal method, also from one random shake, which found nothing lower by over 0.02 eV. No other reconstruction was tried, whatever the real face does.", "method": {"r²SCAN+rVV10": "Plane-wave PAW in the DFT code, with a cutoff of 450 eV (the middle of a smooth one), 3 × 3 k-points centred on Γ, Gaussian smearing of 0.15 eV extrapolated to zero, and a dipole correction. Sites and saddles were run without spin, unless a test of each found a lower magnetic state. Each site and saddle is converged to 0.03 eV/Å on DFT's own forces, and each saddle's DFT curvature along its path is negative or nearly zero, unless a doubt says otherwise. Forces had an SCF tolerance of 1e-6 eV an atom, which is looser than the default. Each energy had the default, and the program's search for lower electronic states.", "PBEsol": "Converged in the same way at its own lattice constant (-0.0%), with a cutoff of 420 eV. Its points began at r²SCAN+rVV10's, and it had no search of its own for other sites or paths.", "RPBE": "Converged in the same way at its own lattice constant (+1.2%), with a cutoff of 420 eV. Its points began at r²SCAN+rVV10's, and it had no search of its own for other sites or paths.", "search": "The learned potential PET-MAD-S v1.6.0, corrected to this case's 15 r²SCAN+rVV10 points, proposed the structures. From 6 unlike places it found 2 sites and traced 2 paths between sites. Exchange with the surface's atoms isn't covered. Every energy here is DFT's, but which sites a saddle joins, and the stability of each point in other directions, rest on that corrected potential.", "left_out": "The energies have no zero-point or thermal part, and no spin–orbit coupling. The cell is neutral, and the surface has no defects but those named."}, "known_errors": ["Against 87 measured barriers on flat faces, mostly of metals, r²SCAN+rVV10's median error is 26% (0.08 eV), more often too high than too low, which misses our mark of 20%. Between cases that share an adatom or a substrate and differ by over 0.1 eV, it has the right order in 169 of 186 pairs, with a mean error of 47% of the mean difference. The measurements have errors too, and those of different laboratories sometimes differ severalfold. On the 67 that all three have, the median errors are 25% in r²SCAN+rVV10, 26% in PBEsol and 19% in RPBE.", "Against 26 measured adsorption energies of metal atoms, nearly all on metals, r²SCAN+rVV10's median error is 26% (0.53 eV; always guessing the measured median gives 15%), and it binds too strongly in 21. That misses our mark of 10%.", "A harder search from other starts, begun on another potential, was made for 24 random cases of this sort. It changed none of 31 barriers by over 0.03 eV, and 2 more had a value in only one of the searches. Rearranged structures are only met by chance, and it met one over 0.1 eV below the usual search's lowest in 1 of those cases. In one its lowest site was 1.6 eV (20%) higher.", "In 15 random cases on flat metals, two more layers with a finer k-mesh and more vacuum changed barriers by a mean of 0.01 eV (2% of their mean size) and at most 0.03 eV, and adsorption energies by a mean of 0.04 eV (1% or less of their mean size) and at most 0.14 eV. In 1 case the larger cell gave no barrier. In one more the two cells' lowest sites were unlike structures, 2.8 eV apart.", "In 11 random cases on flat metals, a wider cell changed barriers by a mean of 0.01 eV (3% of their mean size) and at most 0.07 eV, and adsorption energies by a mean of 0.04 eV (1% of their mean size) and at most 0.11 eV. In one more the two cells' lowest sites were unlike structures, 1.1 eV apart."], "meanings": "An adsorption energy is from the clean slab and the free atom, and is negative where the atom binds. A barrier for hopping is the highest saddle on the lowest route that was found from the adatom's lowest site to a copy of it, less that site's energy. A structure counts as rearranged, and not as a site, if an atom of the slab has left its place, or if the adatom lies over 2 Å below where it would touch the slab from above (by covalent radii).", "energies_eV": {"barrier for hopping, in the easiest direction": {"r²SCAN+rVV10": 0.477, "PBEsol": 0.462, "RPBE": 0.434}, "adsorption energy": {"r²SCAN+rVV10": -7.711, "PBEsol": -8.178, "RPBE": -7.26}}, "agreement_between_methods": ["The barrier for hopping spans 0.043 eV among these 3 methods, or 9% of their mean size.", "The adsorption energy spans 0.918 eV among these 3 methods, or 12% of their mean size.", "They agree on the sign of each energy that more than one of them gives."], "rates_per_second": {"about": "At 25, 100, 250 and 400 °C, for crossing one copy of that saddle from the site that its barrier counts from, by transition-state theory with no tunnelling or recrossing. Every method takes r²SCAN+rVV10's prefactors, which treat the adatom alone, on a held slab, as a quantum harmonic oscillator. The prefactors haven't been checked against measurements, and an error of 0.1 eV in a barrier changes a rate 49-fold at 25 °C and 5.6-fold at 400 °C.", "hopping, in the easiest direction": {"prefactor": "9.4e12, 9.5e12, 9.6e12, 9.6e12 (from vibrations of 14.7, 14.7 and 19.2 THz at the site, and 19.3 and 21.9 THz across the saddle)", "r²SCAN+rVV10": "8.1e4, 3.4e6, 2.4e8, 2.6e9", "PBEsol": "1.5e5, 5.5e6, 3.4e8, 3.4e9", "RPBE": "4.3e5, 1.3e7, 6.3e8, 5.4e9", "fastest_over_slowest": "5.3, 3.8, 2.6, 2.1"}}, "routes_in_r²SCAN+rVV10": {"barrier for hopping, in the easiest direction": "Routes of this height span the whole plane. On the corrected potential one of them has 2 moves, of 1.6 and 1.6 Å, and advances by (2.8, 0.0) Å."}, "sites_and_saddles_in_r²SCAN+rVV10": {"lowest site": {"place": "an fcc hollow (above no atom of the second layer)", "nearest_neighbours_A": "3 Re at 1.97", "height_over_the_clean_slab's_outermost_atom_A": 1.19, "most_displaced_atom_of_the_slab": "Re, by 0.13 Å", "adatom's_Bader_charge_e": -1.01, "adatom's_Hirshfeld_moment_muB": 0.0, "change_in_the_work_function_eV": 0.01, "atoms_around_the_adatom_A": "C 0.00 0.00 0.00; Re -1.43 0.83 -1.07; Re 1.43 0.83 -1.07; Re 0.00 -1.65 -1.07; Re 0.00 3.19 -1.21; Re -2.77 -1.60 -1.21; Re 2.77 -1.60 -1.21; Re 0.00 1.59 -3.23; Re -1.37 -0.79 -3.23; Re 1.37 -0.79 -3.23"}, "saddle of the hop": {"energy_over_the_lowest_site_eV": 0.477, "place": "a bridge", "nearest_neighbours_A": "2 Re at 1.90", "height_over_the_clean_slab's_outermost_atom_A": 1.2, "most_displaced_atom_of_the_slab": "Re, by 0.18 Å", "adatom's_Bader_charge_e": -0.96, "adatom's_Hirshfeld_moment_muB": 0.0, "change_in_the_work_function_eV": 0.06, "adatom's_rough_share_of_the_motion_along_the_path": 0.93, "atoms_around_the_adatom_A": "C 0.00 0.00 0.00; Re -0.77 -1.33 -1.11; Re 0.77 1.33 -1.11; Re -2.05 1.19 -1.14; Re 2.05 -1.18 -1.17; Re 0.70 -0.40 -3.24; Re -3.46 -1.19 -1.20; Re -0.70 3.59 -1.20; Re 0.69 -3.59 -1.21; Re 3.46 1.20 -1.21; Re -0.69 1.98 -3.26; Re -2.06 -0.40 -3.26"}, "other site 1": {"energy_over_the_lowest_site_eV": 0.181, "place": "an hcp hollow (above an atom of the second layer)", "nearest_neighbours_A": "3 Re at 1.97", "height_over_the_clean_slab's_outermost_atom_A": 1.17, "most_displaced_atom_of_the_slab": "Re, by 0.11 Å", "adatom's_Bader_charge_e": -0.99, "adatom's_Hirshfeld_moment_muB": 0.0, "change_in_the_work_function_eV": 0.09, "atoms_around_the_adatom_A": "C 0.00 0.00 0.00; Re -1.43 -0.83 -1.08; Re 1.43 -0.83 -1.08; Re 0.00 1.65 -1.08; Re 0.00 0.00 -3.18; Re 0.00 -3.19 -1.19; Re -2.76 1.59 -1.19; Re 2.76 1.59 -1.20"}}, "clean_surface": {"work_function_eV": {"r²SCAN+rVV10": 5.11, "PBEsol": 5.07, "RPBE": 4.8}, "top_layer's_d_band_centre_from_the_Fermi_level_eV": {"r²SCAN+rVV10": {"Re": -0.39}}}, "free_atom": {"moment_muB": {"r²SCAN+rVV10": 2.0, "PBEsol": 2.0, "RPBE": 2.0}}, "run_times": ["r²SCAN+rVV10 relaxation of a bulk metal in the DFT code (2 atoms): 15 s on 8 vCPUs (AMD EPYC).", "r²SCAN+rVV10 relaxation of a clean slab (64 atoms): 492 s on 16 vCPUs (AMD EPYC).", "search for sites and paths on the learned potential PET-MAD-S v1.6.0 (65 atoms): 90 s on 8 vCPUs (AMD EPYC).", "r²SCAN+rVV10 single points that steer the search in the DFT code (65 atoms): 13 s on one H100.", "search for sites and paths on the learned potential PET-MAD-S v1.6.0, corrected to the DFT points so far, 3 runs (65 atoms): 96 to 210 s each on 8 vCPUs (AMD EPYC).", "r²SCAN+rVV10 points that settle a minimum, and its search for lower states, in the DFT code, 2 runs (65 atoms): 42 to 47 s each on one H100.", "r²SCAN+rVV10 points that settle a saddle, and its search for lower states, in the DFT code (65 atoms): 46 s on one H100.", "r²SCAN+rVV10 single point of a clean slab, with the search for lower states, in the DFT code (64 atoms): 367 s on 16 vCPUs (AMD EPYC).", "r²SCAN+rVV10 states of a free atom in the DFT code (1 atoms): 32 s on 8 vCPUs (AMD EPYC).", "r²SCAN+rVV10 single points for the adatom's vibrations in the DFT code, 2 runs (65 atoms): 21 s each on one H100.", "PBEsol relaxation of a bulk metal in the DFT code (2 atoms): 9 s on 8 vCPUs (AMD EPYC).", "PBEsol relaxation of a clean slab, 2 runs (64 atoms): 19 to 189 s each on 16 vCPUs (AMD EPYC).", "PBEsol single point of a clean slab, with the search for lower states, in the DFT code (64 atoms): 184 s on 16 vCPUs (AMD EPYC).", "PBEsol states of a free atom in the DFT code (1 atoms): 39 s on 8 vCPUs (AMD EPYC).", "PBEsol points that settle a minimum, and its search for lower states, in the DFT code, 2 runs (65 atoms): 25 to 35 s each on one H100.", "PBEsol points that settle a saddle, and its search for lower states, in the DFT code (65 atoms): 32 s on one H100.", "RPBE relaxation of a bulk metal in the DFT code (2 atoms): 8 s on 8 vCPUs (AMD EPYC).", "RPBE relaxation of a clean slab, 2 runs (64 atoms): 14 to 177 s each on 16 vCPUs (AMD EPYC).", "RPBE single point of a clean slab, with the search for lower states, in the DFT code (64 atoms): 188 s on 16 vCPUs (AMD EPYC).", "RPBE states of a free atom in the DFT code (1 atoms): 84 s on 8 vCPUs (AMD EPYC 9755).", "RPBE points that settle a minimum, and its search for lower states, in the DFT code, 2 runs (65 atoms): 25 to 28 s each on one H100.", "RPBE points that settle a saddle, and its search for lower states, in the DFT code (65 atoms): 33 s on one H100."]}